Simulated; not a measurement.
{"formula": "Sr2PaVS6", "space_group": "P2_1/c", "property": "Bader charges", "method": {"name": "r²SCAN, with Bader's analysis of the density", "program": "our DFT code", "known_error": "In our tests on over 100 crystals, our DFT code's and VASP's mean charges of an element differed by 0.01 e in the median, and by about 0.3 e at most, in perchlorates, where our DFT code's match a calculation with all the electrons."}, "notes": ["A Bader charge is not an oxidation state: in a salt it's usually smaller, and in an alloy it also counts how the atoms share the space.", "Our own script averages the atoms' charges, and gives any maximum of the density on a bond between two like atoms of a non-metal or metalloid to those atoms.", "The values leave out spin–orbit coupling.", "The remaining notes are on the crystal's structure and ground state.", "Few compounds of Pa have been made, so a missing competing phase is likelier than usual.", "r²SCAN can choose the wrong magnetic order, or give one to a crystal that really has none."], "caution": "The crystal's structure or ground state is in some doubt; see the notes after the results.", "structure": {"cell": {"a": 6.775, "b": 7.142, "c": 11.822, "beta": 124.23}, "sites": [["Sr", "4e", 0.2754, 0.0732, 0.7529], ["Pa", "2a", 0, 0, 0], ["V", "2d", 0.5, 0, 0.5], ["S", "4e", 0.1704, 0.0182, 0.2607], ["S", "4e", 0.2528, 0.6907, 0.0464], ["S", "4e", 0.3572, 0.207, 0.0478]], "relaxed_in": "r²SCAN", "starting_structure": "a calculated one from the Alexandria database"}, "values": {"mean_charges_e": {"Sr": 1.57, "Pa": 2.31, "V": 1.58, "S": -1.17}, "mean_basin_volumes_Å3": {"Sr": 19.0, "Pa": 18.4, "V": 10.0, "S": 28.4}}, "ground_state": {"method": "r²SCAN", "program": "our DFT code", "energy_above_hull_meV_per_atom": 3, "magnetic_order": "ferromagnetic"}, "notes_on_the_results": {"notes": ["The remaining notes are on the crystal's structure and ground state.", "Without a U, the gap in r²SCAN of a compound with moments on an open d shell can be several times too narrow."]}, "run_times": {"this_property": ["Our DFT code, r²SCAN single point with Bader charges (20 atoms, 128 k-points, spin-polarised): 82 s on 16 vCPUs (Intel Xeon)."]}}